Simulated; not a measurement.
{"formula": "Ca4NdO(BO3)3", "space_group": "Cm", "property": "effective masses", "method": {"name": "r²SCAN without spin–orbit coupling or phonons, as the bare bands' conductivity masses, averaged over each edge's carriers at 300 K", "program": "Our DFT code and BoltzTraP2 26.3.1", "known_error": "We have no test with 4f electrons in the core, and in our tests against HSE06 with spin–orbit coupling, r²SCAN's mean masses were 8% off for the electrons of 12 semiconductors and 13% off for the holes of nine, which were mostly too light."}, "notes": ["A carrier's mass is the harmonic mean over directions.", "The distance to the next band is the least at one k-point, among the states within 0.1 eV of the edge.", "Real 4f levels, which are left out, can lie within the gap, and then take the place of a band edge.", "The remaining notes are on the crystal's structure and ground state.", "Nd is calculated as trivalent, with its 4f electrons held in the core, so their moment and levels are left out. Its PAW file is pslibrary's, regenerated with an added f projector that was set by agreement with VASP.", "The gap in r²SCAN is usually too narrow, but the 4f levels that are left out, above all Pr's and Tb's, can really lie inside a wide gap, and make the real one narrower still."], "values": {"electron_mass_mₑ": 1.0, "electron_masses_by_direction_mₑ": {"along c": 0.53, "along b": 1.2, "normal to the bc plane": 4.1}, "electron_density_of_states_mass_mₑ": 1.2, "effective_density_of_conduction_states_at_300_K_per_cm3": 3.4e+19, "conduction_bottom_at": "Γ", "distance_to_the_next_conduction_band_eV": 0.32, "hole_mass_mₑ": 2.9, "hole_masses_by_direction_mₑ": {"along b": 2.0, "at 17° from [101]": 2.3, "at 26° from [10−1]": 8.7}, "hole_density_of_states_mass_mₑ": 3.0, "effective_density_of_valence_states_at_300_K_per_cm3": 1.3e+20, "valence_top_at": "Γ", "distance_to_the_next_valence_band_eV": 0.17}, "structure": {"cell": {"a": 8.12, "b": 15.993, "c": 3.601, "beta": 101.4}, "sites": [["Ca", "4b", 0, 0.1135, 0], ["Ca", "4b", 0.1264, 0.3181, 0.3342], ["Nd", "2a", 0.3559, 0, 0.6678], ["B", "2a", 0.7382, 0, 0.3747], ["B", "4b", 0.3117, 0.1949, 0.7568], ["O", "2a", 0.1774, 0, 0.0864], ["O", "2a", 0.5651, 0, 0.2768], ["O", "4b", 0.1571, 0.1697, 0.5582], ["O", "4b", 0.3237, 0.4251, 0.4234], ["O", "4b", 0.3252, 0.2696, 0.9485], ["O", "4b", 0.4524, 0.1456, 0.7584]], "relaxed_in": "r²SCAN", "starting_structure": "a calculated one from the Materials Project"}, "ground_state": {"method": "r²SCAN", "program": "our DFT code", "energy_above_hull_meV_per_atom": 0, "magnetic_order_without_4f_moments": "none"}, "run_times": {"this_property": ["Our DFT code, r²SCAN single point with band energies, 5 runs (18 atoms, 48 k-points): from 25 s (bands at 78 k-points) to 65 s (bands at 287 k-points) on 16 vCPUs (Intel Xeon), summing to 3.5 min.", "BoltzTraP2, band interpolation and Boltzmann transport (18 atoms, 5 bands, 595 irreducible k-points): 9 s on 4 vCPUs (Intel Xeon).", "Together these used 57 vCPU-minutes."]}}